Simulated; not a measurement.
{"material": "P6/mmm YbSi₂(11-21) on I4/mcm Ta₂B(101)", "family": "joints between two conductors", "design": {"substrate": "Ta2B", "film": "YbSi2", "fit": 1}, "method": "One abrupt interface between two stoichiometric slabs in vacuum, at 0 K, with the film strained to the substrate. Indices are on the axes of each space group's standard setting. Each crystal was relaxed beforehand in r²SCAN+rVV10 in VASP. The learned potential PET-MAD ranked its faces and endings, and with D3 chose the arrangement, and but for magnetic metals and some other magnets set the film's thinning and inner displacements and each slab's far face, which DFT holds as they are. r²SCAN+rVV10 in our DFT code (PAW, 480 eV, dipole correction) relaxed up to 6 Å on each side of the interface, and the same atoms of each slab alone, for up to three pairs of endings. The values are those of the pair with the highest work of separation less the cost of its two cuts, which is the potential's less what the bare slabs gain in DFT.", "check_against_measurements": {"summary": "The works were compared with published values for 30 pairs. The 6 pairs of solid elements, whose values rest on estimated surface energies, were 0.27 J/m² off (root mean square), but the 24 of a metal on a carbide, nitride or boride, mostly measured as liquid drops and then raised by 28% (the median by which the solid metals' calculated surface energies exceed their liquids' measured surface tensions), were 1.3 J/m² too high on average, and their differences hardly beat predicting none (1.15 against 1.26 J/m²). The work functions of 41 faces, nearly all of elements, were 0.31 eV off, and 0.11 eV too low on average. Works between other compounds, and the distance, are unchecked. About a fifth of the library was added after this comparison: most of its magnets, ordered alloys and semimetals, every crystal of over 24 atoms, and those with Pr, Nd or a noble gas.", "properties": {"work of separation": {"bar": "missed, with an error in a change of 1.18 J/m², against a bar of 0.45 and 1.44 for predicting no change", "least_change_taken_as_resolved": "1.45 J/m²"}, "contact potential": {"bar": "missed, with an error in a change of 0.41 eV, against a bar of 0.30 and 0.82 for predicting no change", "least_change_taken_as_resolved": "0.45 eV"}}}, "warnings": ["Nothing tests how far the two crystals would react in time, or whether this interface could be grown. Other faces, endings or oxygen contents can give very different values."], "caution": "Some of these results are doubtful; see the notes after them.", "substrate": {"formula": "Ta2B", "space_group": "I4/mcm", "lattice_lengths_A": [5.768, 5.768, 4.861], "face": "(101)", "cells_in_the_ending": 1, "outer_planes_before_relaxing": "Ta, B at 0.3 Å, Ta at 0.6 Å, Ta at 1.9 Å", "on_the_relaxed_bare_face": "each element's outermost atom lies at a depth of 0.0 Å for Ta and 0.5 Å for B", "bare_work_function_eV": 3.65}, "film": {"formula": "YbSi2", "space_group": "P6/mmm", "lattice_lengths_A": [3.996, 3.996, 4.191], "face": "(11-21)", "cells_in_the_ending": 1, "outer_planes_before_relaxing": "Si₂, Yb at 0.9 Å, Si₂ at 1.8 Å, Yb at 2.7 Å", "on_the_relaxed_bare_face": "each element's outermost atom lies at a depth of 0.0 Å for Si and 0.8 Å for Yb", "note": "The lattice lengths are the unstrained crystal's, and the bare levels the strained film's.", "bare_work_function_eV": 4.88}, "fit": "2 cells of YbSi₂(11-21) on 3 of Ta₂B(101), with [2-1-1-3] along [010], in 65.3 Å² and 105 atoms; the film is strained by +3.0% and −1.4% in the plane and −1.4% along its normal", "values": {"work_of_separation_J_per_m2": 3.93, "shortest_distance_across_A": 2.05, "contact_potential_eV": 1.23}, "standard_errors": {}, "definitions": {"work_of_separation_J_per_m2": "The energy to part the interface into two relaxed slabs, with the film still strained.", "shortest_distance_across_A": "The shortest distance between an atom of the substrate and one of the film.", "contact_potential_eV": "The film's work function less the substrate's, on the bare faces that join."}, "search": ["the learned potential PET-MAD, with D3's dispersion, relaxed 64 placings of 2 pairs of endings, and has a work of separation of 4.01 J/m² for this one", "Ta₂B ends, before relaxing and in one cell of its face, in Ta, B at 0.3 Å, Ta at 0.6 Å, Ta at 1.9 Å", "YbSi₂ ends, before relaxing and in one cell of its face, in Si₂, Yb at 0.9 Å, Si₂ at 1.8 Å, Yb at 2.7 Å", "the potential has no spin, and was given Ca in place of Yb"], "other_endings": ["in the same DFT with YbSi₂ ending in Yb, Si₂ at 0.9 Å, Yb at 1.8 Å, Si₂ at 2.7 Å, which ranks 0.49 J/m² behind: contact potential −0.79 eV and work of separation 3.45 J/m², with a bare work function of 2.86 eV for YbSi₂ and Si–B nearest across (its joined cell's furthest atom, of Si, moved 2.34 Å; less sure, for a rearranged joined cell and the start of a reaction or of mixing)"], "bonding": "shortest distance across 2.05 Å (Si–B, the film's atom first); contacts within 1.17 times their covalent radii and 0.7 Å of both atoms' shortest: Si–B 3.1 per nm² at 2.05–2.13 Å, Si–Ta 32.2 per nm² at 2.51–3.24 Å, Yb–B 1.5 per nm² at 2.78 Å, Yb–Ta 3.1 per nm² at 2.81–2.98 Å", "structure": {"cell_A": [[-3.504, 4.582, 0.0], [-7.236, -9.164, 0.0], [0.0, 0.0, 38.4]], "symbols": "Ta B Ta Ta B Ta Ta B Ta Ta B Ta Ta B Ta Ta B Ta Ta B Ta Ta B Ta Ta B Ta Ta B Ta Ta B Ta Ta B Ta Ta B Ta Ta B Ta Ta B Ta Ta B Ta Ta B Ta Ta B Ta Ta B Ta Ta B Ta Ta B Ta Yb Si Si Yb Si Si Yb Si Si Yb Si Si Yb Si Si Yb Si Si Yb Si Si Yb Si Si Yb Si Si Yb Si Si Yb Si Si Yb Si Si Yb Si Si Yb Si Si", "substrate_atoms": 63, "positions_from_the_learned_potential_A": [[-3.86, -0.59, 6.9], [-4.04, -3.03, 7.35], [-5.05, 2.13, 7.39], [-6.23, 0.01, 8.64], [-5.03, -3.82, 8.84], [-3.95, -1.71, 9.31], [-5.11, 2.1, 10.5], [-0.5, -0.36, 10.94], [-4.05, -4.28, 11.12], [-4.01, -1.86, 12.37], [-1.64, -1.25, 12.68], [-5.18, 0.88, 12.99], [-4.08, -4.28, 14.26], [-2.79, -2.12, 14.4], [-3.97, 2.96, 14.87], [-5.36, 0.84, 16.08], [-4.26, -3.28, 16.67], [-2.91, -1.12, 16.6], [-4.0, 2.96, 18.25], [-5.29, -4.06, 18.1], [-2.93, -3.47, 18.7], [-9.85, -5.17, 6.9], [-2.8, 1.55, 7.35], [-7.53, -7.03, 7.39], [-1.48, 0.01, 8.64], [-3.79, 0.76, 8.84], [-2.7, 2.87, 9.31], [-7.6, -7.06, 10.5], [-6.49, -4.95, 10.94], [-2.81, 0.3, 11.12], [-2.77, 2.73, 12.37], [-7.63, -5.83, 12.68], [-7.67, -8.28, 12.99], [-2.84, 0.3, 14.22], [-8.77, -6.67, 14.38], [-6.44, -6.17, 14.87], [-7.85, -8.3, 15.97], [-3.05, 1.32, 16.53], [-8.92, -5.69, 16.64], [-6.52, -6.23, 18.08], [-4.01, 0.58, 17.97], [-1.66, 1.13, 18.39], [-5.11, -5.17, 6.9], [-8.79, -3.03, 7.35], [-6.29, -2.45, 7.39], [-7.47, -4.57, 8.64], [-9.78, -3.82, 8.84], [-5.19, -6.29, 9.31], [-6.35, -2.48, 10.5], [-5.25, -0.36, 10.94], [-8.8, -4.28, 11.12], [-5.26, -6.44, 12.37], [-6.39, -1.25, 12.68], [-6.42, -3.7, 12.99], [-8.82, -4.27, 14.24], [-7.52, -2.11, 14.41], [-5.21, -1.62, 14.9], [-6.57, -3.73, 16.09], [-9.01, -3.26, 16.56], [-7.65, -1.1, 16.65], [-5.28, -1.68, 18.17], [-10.05, -4.03, 17.81], [-7.81, -3.5, 18.62], [-5.87, 0.12, 31.5], [-8.24, -1.74, 30.9], [-3.53, -1.74, 30.89], [-5.91, -3.67, 29.93], [-4.69, -1.01, 28.96], [-7.07, -1.01, 28.97], [-5.95, -7.39, 28.1], [-4.74, -4.68, 27.18], [-7.1, -4.68, 27.2], [-5.88, -2.0, 26.27], [-8.3, -3.87, 25.38], [-3.51, -3.87, 25.39], [-5.9, -5.71, 24.44], [-4.7, -2.97, 23.52], [-7.09, -2.95, 23.51], [-5.96, -0.22, 22.38], [-8.23, -2.32, 21.35], [-3.97, -1.96, 20.9], [-5.9, -4.13, 20.99], [-2.93, -0.88, 19.12], [-7.59, -1.03, 19.33], [-9.49, -4.46, 31.5], [-4.62, 2.84, 30.9], [-7.15, -6.32, 30.89], [-2.29, 0.91, 29.93], [-8.31, -5.6, 28.96], [-3.45, 3.57, 28.97], [-2.34, -2.81, 28.1], [-1.12, -0.1, 27.18], [-3.48, -0.1, 27.2], [-2.26, 2.58, 26.27], [-4.68, 0.71, 25.38], [-7.13, -8.45, 25.39], [-2.37, -1.14, 24.41], [-8.33, -7.55, 23.65], [-3.53, 1.67, 23.63], [-9.49, -4.91, 22.68], [-5.12, 2.29, 20.74], [-7.16, -6.79, 21.72], [-2.49, 0.82, 21.2], [-8.66, -5.8, 19.6], [-6.73, -8.42, 19.84]], "relaxed_positions_A": [[-3.86, -0.59, 6.9], [-4.04, -3.03, 7.35], [-5.05, 2.13, 7.39], [-6.23, 0.01, 8.64], [-5.03, -3.82, 8.84], [-3.95, -1.71, 9.31], [-5.11, 2.1, 10.5], [-0.5, -0.36, 10.94], [-4.05, -4.28, 11.12], [-4.01, -1.86, 12.37], [-1.64, -1.25, 12.68], [-5.18, 0.88, 12.99], [-4.09, -4.29, 14.26], [-2.83, -2.16, 14.45], [-4.0, 2.96, 14.85], [-5.34, 0.84, 16.1], [-4.25, -3.26, 16.67], [-2.92, -1.09, 16.59], [-4.02, 2.93, 18.15], [-5.29, -4.04, 18.15], [-2.92, -3.43, 18.74], [-9.85, -5.17, 6.9], [-2.8, 1.55, 7.35], [-7.53, -7.03, 7.39], [-1.48, 0.01, 8.64], [-3.79, 0.76, 8.84], [-2.7, 2.87, 9.31], [-7.6, -7.06, 10.5], [-6.49, -4.95, 10.94], [-2.81, 0.3, 11.12], [-2.77, 2.73, 12.37], [-7.63, -5.83, 12.68], [-7.67, -8.28, 12.99], [-2.85, 0.28, 14.2], [-8.82, -6.71, 14.44], [-6.46, -6.17, 14.87], [-7.81, -8.32, 15.96], [-3.04, 1.34, 16.47], [-8.91, -5.67, 16.65], [-6.53, -6.22, 18.06], [-4.03, 0.55, 18.05], [-1.66, 1.11, 18.34], [-5.11, -5.17, 6.9], [-8.79, -3.03, 7.35], [-6.29, -2.45, 7.39], [-7.47, -4.57, 8.64], [-9.78, -3.82, 8.84], [-5.19, -6.29, 9.31], [-6.35, -2.48, 10.5], [-5.25, -0.36, 10.94], [-8.8, -4.28, 11.12], [-5.26, -6.44, 12.37], [-6.39, -1.25, 12.68], [-6.42, -3.7, 12.99], [-8.82, -4.29, 14.23], [-7.57, -2.15, 14.48], [-5.23, -1.61, 14.89], [-6.55, -3.74, 16.11], [-8.99, -3.24, 16.54], [-7.64, -1.08, 16.68], [-5.3, -1.67, 18.14], [-10.07, -4.04, 17.84], [-7.82, -3.48, 18.63], [-5.95, 0.14, 31.14], [-8.32, -1.72, 30.53], [-3.62, -1.72, 30.52], [-6.0, -3.65, 29.56], [-4.78, -1.0, 28.6], [-7.15, -0.99, 28.61], [-6.04, -7.37, 27.73], [-4.82, -4.67, 26.82], [-7.19, -4.66, 26.83], [-5.97, -1.98, 25.91], [-8.38, -3.85, 25.01], [-3.6, -3.85, 25.02], [-5.99, -5.68, 24.19], [-4.76, -2.9, 23.23], [-7.13, -2.85, 23.27], [-6.05, -0.17, 22.23], [-8.34, -2.29, 21.23], [-3.89, -1.95, 21.05], [-5.92, -4.03, 20.86], [-2.91, -0.92, 19.11], [-7.57, -1.0, 19.36], [-9.57, -4.44, 31.14], [-4.71, 2.86, 30.53], [-7.23, -6.3, 30.52], [-2.38, 0.93, 29.56], [-8.39, -5.58, 28.6], [-3.53, 3.59, 28.61], [-2.42, -2.79, 27.73], [-1.21, -0.08, 26.82], [-3.57, -0.08, 26.83], [-2.35, 2.6, 25.91], [-4.76, 0.73, 25.01], [-7.22, -8.43, 25.02], [-2.47, -1.05, 24.1], [-8.48, -7.46, 23.39], [-3.73, 1.8, 23.25], [-9.58, -4.79, 22.41], [-4.98, 2.54, 21.08], [-7.25, -6.52, 21.63], [-2.51, 0.94, 21.01], [-8.74, -5.78, 19.57], [-6.81, -8.33, 19.85]], "largest_force_eV_per_A": 0.058}, "notes_on_the_results": {"warnings": ["The joined cell has rearranged, moving an atom of Si in YbSi₂ by 2.2 Å, and another search could end elsewhere.", "The crystals have begun to react or mix, and the values include that. These atoms have lost at least half of their shortest bonds to their own crystal, and are bonded to the other: 1 Si of YbSi₂ (from Si to Ta)."]}, "run_times": ["structure search with the learned potential PET-MAD and D3 (105 atoms): 185 s on 16 vCPUs (Intel Xeon).", "r²SCAN+rVV10 relaxation of a slab in our DFT code, 5 runs (42 to 105 atoms): 159 to 4,003 s each on 16 vCPUs (AMD EPYC, Intel Xeon).", "r²SCAN+rVV10 single point of a slab in our DFT code, 4 runs (42 to 105 atoms): 152 to 1,368 s each on 16 vCPUs (AMD EPYC, Intel Xeon).", "r²SCAN+rVV10 relaxation of a slab in our DFT code (63 atoms): 105 s on 16 vCPUs (AMD EPYC).", "r²SCAN+rVV10 single point of a slab in our DFT code (63 atoms): 55 s on 16 vCPUs (AMD EPYC)."]}